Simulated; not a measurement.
{"formula": "YPdAl11", "space_group": "C2/m", "property": "relaxed structure and formation energy", "method": {"name": "r²SCAN", "program": "dft", "known_error": "On alloys and other crystals with few anions or none in our tests, it missed measured formation enthalpies by 0.05 eV per atom and volumes by 1.5% on average. Its competing phases and elements may have used any of our builds. Put on one zero, their energies agreed within 0.13 meV per atom in nine of ten, but about one magnetic run in fifty ended in another state."}, "notes": ["A learned potential took the relaxation's first steps, and DFT finished it. No distortion of lower symmetry was looked for, except any that an order of spins or orbitals brings, so the crystal may be unstable against one.", "The hull is built from a list of measured and predicted phases of these elements, in the same method. Most of those were relaxed by a learned potential and then loosely by DFT, which in a few left the potential's cell as it was.", "In our tests the cohesive energies of 22 transition metals missed by 0.4 eV per atom on average, and a compound carries its elements' errors in proportion.", "The states at the Fermi level are averaged over about 0.1 eV.", "A label such as Al1 counts that element's sites, in the structure's order.", "The formation energy is relative to hcp Y (ferromagnetic in r²SCAN, unlike the real metal; the moments lower that metal by about 40 meV per Y atom), fcc Pd (ferromagnetic in r²SCAN, unlike the real metal; the moments lower that metal by about 10 meV per Pd atom) and fcc Al.", "Our list of phases has no other structure of this formula, so none was compared."], "structure": {"cell": {"a": 5.176, "b": 12.646, "c": 7.153, "beta": 109.85}, "sites": [["Y", "2a", 0, 0, 0], ["Pd", "2d", 0, 0.5, 0.5], ["Al", "2c", 0, 0, 0.5], ["Al", "4e", 0.25, 0.25, 0], ["Al", "8j", 0.1082, 0.3914, 0.2227], ["Al", "8j", 0.1722, 0.177, 0.3548]], "relaxed_in": "r²SCAN", "before_relaxation": {"source": "a calculated one from the Alexandria database", "space_group": "C2/m", "cell": {"a": 5.226, "b": 12.665, "c": 7.219, "beta": 108.78}, "sites": [["Y", "2a", 0, 0, 0], ["Pd", "2d", 0, 0.5, 0.5], ["Al", "2c", 0, 0, 0.5], ["Al", "4e", 0.25, 0.25, 0], ["Al", "8j", 0.107, 0.3917, 0.2221], ["Al", "8j", 0.1701, 0.1768, 0.3549]]}}, "values": {"formation_energy_eV_per_atom": -0.238, "energy_above_hull_meV_per_atom": 80, "cohesive_energy_eV_per_atom": 3.91, "band_gap_eV": 0.0, "states_at_fermi_level_per_eV_per_atom": 0.43, "unenhanced_sommerfeld_coefficient_mJ_per_K2_per_mol_of_atoms": 1.01, "density_g_per_cm3": 3.71, "volume_Å3_per_atom": 16.94, "magnetic_order": "none", "dimensions_of_bonding": 3, "is_polar": false, "nearest_neighbours_Å": {"Al–Al": 2.59, "Pd–Al": 2.59, "Y–Al": 3.27}, "neighbours": {"Y": "18 Al at 3.27 to 3.58 Å and 2 Pd at 3.63 Å", "Pd": "10 Al (2 at 2.59, 4 at 2.63 and 4 at 2.79 Å) and 2 Y at 3.63 Å [icosahedron]", "Al1": "2 Pd at 2.59 Å, 8 Al (4 at 2.68 and 4 at 2.74 Å) and 2 Y at 3.58 Å [icosahedron]", "Al2": "10 Al at 2.59 to 2.88 Å and 2 Y at 3.42 Å [icosahedron]", "Al3": "1 Pd at 2.63 Å, 9 Al at 2.66 to 3.00 Å and 2 Y at 3.28 and 3.31 Å [distorted icosahedron]", "Al4": "11 Al at 2.69 to 3.18 Å, 1 Pd at 2.79 Å and 1 Y at 3.27 Å"}, "lowest_mixture_of_other_formulas": [{"formula": "Al", "share_of_atoms": 0.513}, {"formula": "Y4Pd9Al24", "space_group": "P-1", "share_of_atoms": 0.316, "formation_energy_eV_per_atom": -0.752, "structure_is_by_analogy": true}, {"formula": "YAl3", "space_group": "P6_3/mmc", "share_of_atoms": 0.171, "formation_energy_eV_per_atom": -0.468, "structure_is_from": "the Materials Project"}], "energy_above_that_mixture_meV_per_atom": 80}, "notes_on_the_results": {"notes": ["No moments survive from a start with parallel spins."]}, "run_times": {"relaxation_and_ground_state": ["The learned potential PET-MAD, first guess at the structure, which DFT may not use (13 atoms): 19 s on 4 vCPUs (AMD EPYC).", "r²SCAN single point, 2 runs (13 atoms): 9 s (160 k-points, light settings) and 14 s (48 k-points, spin-polarised) on 4 vCPUs (AMD EPYC).", "r²SCAN single point, 2 runs (13 atoms): 10 s (450 k-points) and 16 s (160 k-points, spin-polarised, light settings) on 16 vCPUs.", "r²SCAN relaxation, 2 runs (13 atoms): 13 s (192 k-points, 7 steps) and 24 s (450 k-points, 8 steps) on 16 vCPUs (AMD EPYC).", "r²SCAN single point with band energies (13 atoms, 240 k-points, bands at 330 k-points): 10 s on 16 vCPUs (Intel Xeon).", "Together these used 22 vCPU-minutes."]}}